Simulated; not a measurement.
{"formula": "C28H30N4NiO8", "space_group": "P-1", "property": "magnetic ground state among collinear orders", "method": {"name": "r²SCAN+rVV10", "program": "dft", "known_error": "On insulators without a U in our tests, it told rightly whether a magnet has a net moment or is an antiferromagnet in 124 of 135, missed measured ordered moments by 0.4 μB on average, and gave an order to 9 of 22 that really have none. Its competing phases and elements may have used any of our builds. Put on one zero, their energies agreed within 0.13 meV per atom in nine of ten, but about one magnetic run in fifty ended in another state."}, "notes": ["The moments are spins alone, and a site's is that within a sphere whose radius is about 0.4 of its atom's shortest bond.", "A label such as N1 counts that element's sites, in the structure's order.", "Without a U, the gap in r²SCAN+rVV10 of a compound with moments on an open d shell can be several times too narrow."], "caution": "Some of these results are doubtful; see the notes after them.", "structure": {"cell": {"a": 7.703, "b": 9.603, "c": 9.611, "alpha": 77.8, "beta": 85.56, "gamma": 71.1}, "sites": [["N", "2i", 0.0041, 0.7835, 0.0836], ["N", "2i", 0.3428, 0.5617, 0.8514], ["H", "2i", 0.0205, 0.8276, 0.4818], ["H", "2i", 0.0211, 0.6096, 0.7393], ["H", "2i", 0.1726, 0.25, 0.6605], ["H", "2i", 0.2221, 0.8953, 0.8297], ["H", "2i", 0.2487, 0.4643, 0.2956], ["H", "2i", 0.2496, 0.1728, 1.002], ["H", "2i", 0.2552, 0.722, 0.1792], ["H", "2i", 0.2413, 0.6474, 0.7955], ["H", "2i", 0.3561, 0.848, 0.9604], ["H", "2i", 0.3508, 0.7396, 0.4512], ["H", "2i", 0.4179, 0.0769, 0.215], ["H", "2i", 0.3928, 0.839, 0.6449], ["H", "2i", 0.4414, 0.5916, 0.8916], ["H", "2i", 0.4468, 0.3872, 0.6068], ["H", "2i", 0.464, 0.7969, 0.2934], ["Ni", "1a", 0, 0, 0], ["C", "2i", 0.0157, 0.4992, 0.7905], ["C", "2i", 0.0607, 0.0885, 0.2648], ["C", "2i", 0.1173, 0.1703, 0.4826], ["C", "2i", 0.136, 0.5418, 0.2301], ["C", "2i", 0.1408, 0.6841, 0.1653], ["C", "2i", 0.1415, 0.2562, 0.9364], ["C", "2i", 0.1576, 0.3965, 0.8759], ["C", "2i", 0.1847, 0.1216, 0.3559], ["C", "2i", 0.225, 0.2153, 0.5613], ["C", "2i", 0.3251, 0.4281, 0.9096], ["C", "2i", 0.3627, 0.117, 0.3115], ["C", "2i", 0.4011, 0.2165, 0.5145], ["C", "2i", 0.4685, 0.1657, 0.3893], ["C", "2i", 0.4854, 0.7302, 0.4016], ["O", "2i", 0.1098, 0.8461, 0.7231], ["O", "2i", 0.131, 0.0027, 0.1779], ["O", "2i", 0.2604, 0.932, 0.9086], ["O", "2i", 0.4424, 0.3311, 0.9909]], "relaxed_in": "r²SCAN+rVV10", "starting_structure": "a measured one from the Crystallography Open Database"}, "values": {"magnetic_order": "ferromagnetic", "kind_of_order_is_decided_in_this_method": false, "net_moment_μB_per_formula_unit": 2.0, "magnetisation_T": 0.035, "site_moments_μB": {"N1": 0.04, "Ni": 1.66, "O2": 0.04}}, "ground_state": {"method": "r²SCAN+rVV10", "program": "dft", "energy_above_hull_meV_per_atom": 142}, "notes_on_the_results": {"notes": ["The magnetic order is undecided, since the lowest states are too close to rank with confidence. One of them has opposed spins and no net moment, and the values are for another. The spins lie 7.7 Å or more apart and hardly couple, so they would be paramagnetic at all but the lowest temperatures.", "This is the lowest state found from nine collinear starts. With the full k-points, and relaxed only where that promised a gain, the best other state, in which the share of Ni–Ni pairs that are opposed is all at 7.70 Å and half at 9.61 Å, lies within 0.1 meV per Ni of it.", "Removing the spin costs 1.9 eV with no atom moved, so that wasn't relaxed."]}}